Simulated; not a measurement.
{"formula": "BaHgSe2", "space_group": "Pmc2_1", "property": "doping limits", "method": {"name": "r²SCAN+rVV10 supercells of the charged native defects, at one k-point, corrected for their size, and set against HSE06's band edges", "program": "VASP 6.6.1, with our DFT code for the band edges and the permittivity, and pydefect 0.10.1 for the correction", "known_error": "Where two crystals' limits differed by 0.75 eV or more, the one with the lower value had reached the higher measured carrier density in 26 of 26 p-type pairs, mostly against three oxides, and 36 of 47 n-type ones, and in wide gaps the limits can be too hopeful by 0.7 eV or more."}, "notes": ["A limit is the Fermi level at which the first of these native defects costs nothing, and says nothing of whether a dopant dissolves or is shallow.", "The remaining notes are on the crystal's structure and ground state.", "Without spin–orbit coupling, a narrow gap in r²SCAN+rVV10 of a compound of Sb, Te, Hg or Tl can be too wide as well as too narrow."], "values": {"host_band_gap_eV": 1.56, "p_type_limit_above_valence_band_eV": 0.04, "n_type_limit_below_conduction_band_eV": 0.0, "growth_for_these_limits": "the best for each doping"}, "structure": {"cell": {"a": 4.374, "b": 14.906, "c": 7.608}, "sites": [["Ba", "2a", 0, 0.1012, 0], ["Ba", "2a", 0, 0.3916, 0.3201], ["Hg", "2b", 0.5, 0.1433, 0.5066], ["Hg", "2b", 0.5, 0.3515, 0.8395], ["Se", "2a", 0, 0.2263, 0.621], ["Se", "2b", 0.5, 0.0164, 0.2755], ["Se", "2b", 0.5, 0.2603, 0.1116], ["Se", "2b", 0.5, 0.4701, 0.6113]], "relaxed_in": "r²SCAN+rVV10", "starting_structure": "a measured one from the Crystallography Open Database"}, "ground_state": {"method": "r²SCAN+rVV10", "program": "our DFT code", "energy_above_hull_meV_per_atom": 0, "magnetic_order": "none"}, "notes_on_the_results": {"notes": ["The limits are from vacancies of Ba, Hg and Se; interstitial Ba, Hg and Se; the antisites Se on Ba, Se on Hg, Ba on Se and Hg on Se. Of the sites of Se, only three were calculated. Net charges are in brackets, with any spin. With its electrons paired, each is taken at its usual charges, or, if it has none, at growing charges of both signs, up to one that is too great for it, and beyond 4 only as far as its ions' full charges lead. Unpaired electrons are tried where one of those states has a level for them. A listed state needn't be the defect's stable one anywhere in the gap, and at a high charge may include carriers that the host traps beside it. The supercell has 64 atoms, and its images lie 11.6 Å apart. There, at one mean-value k-point, away from Γ, VASP relaxed 99 defect structures with PBEsol, and then, with r²SCAN+rVV10, each defect's best at each charge that it held. A relaxation stops, often at its first step in the second functional, once it is predicted to gain under 4 meV more in the first or 8 meV in the second, and that gain is counted. One that runs out of steps may have up to 50 meV left. The size correction (after Kumagai and Oba) uses a static permittivity of 13.6 to 16.4 by axis.", "Aligned by the mean electrostatic potential, HSE06's valence-band top lies 0.25 eV below r²SCAN+rVV10's, and its conduction-band bottom 0.16 eV above r²SCAN+rVV10's, whose gap is 1.15 eV with the supercell's settings. These values leave out spin–orbit coupling, which narrows the ground state's gap by 0.08 eV. The chemical potentials are bounded by the crystal's competing phases, calculated in our DFT code with r²SCAN+rVV10 at 0 K. Any lower form of its own formula is ignored.", "p-type limit: 0.04 eV, counted from the valence-band top into the gap. With the Fermi level there, interstitial Hg (2+) costs nothing. By HSE06's edges that is too near the edge to tell whether p-type doping is hindered. This is in the growth that favours p-type doping most, with chemical potentials, counted from the elements at 0 K, of −4.65 eV for Ba, −0.45 eV for Hg and −0.18 eV for Se, in equilibrium with solid Ba₂HgSe₃ (structure by analogy) and solid Ba₂HgSe₅ (structure by analogy). The limit depends on how stable solid Ba₂HgSe₃ and solid Ba₂HgSe₅ really are, for which only a predicted structure was used.", "In that growth, with the Fermi level at the valence-band top, the formation energies, in the order in which the donors would pin it, are −0.09 eV for interstitial Hg (2+), −0.07 eV for the Se vacancy (2+), 0.03 eV for Hg on Se (2+), 0.25 eV for Se on Hg (2+), 0.54 eV for interstitial Ba (2+), 1.30 eV for Ba on Se (4+), 1.45 eV for Se on Ba (4+), 1.32 eV for Se on Ba (3+, spin 1/2), 0.58 eV for Se on Hg (+, spin 1/2), 1.39 eV for Se on Ba (2+), 2.41 eV for Ba on Se (2+), 1.24 eV for Hg on Se (+, spin 1/2) and 1.58 eV for Se on Ba (+, spin 1/2). Where a defect costs more at a greater charge, by these energies it never takes that charge with the Fermi level in the gap. Interstitial Hg (2+) has 3 Se at 2.48 to 2.77 Å, and 2 Hg atoms have moved 1.0 Å away from it.", "n-type limit: 0.00 eV, counted from the conduction-band bottom into the gap, and so inside the band. Only with the Fermi level there would the Hg vacancy (2−) cost nothing. By HSE06's edges that is too near the edge to tell whether n-type doping is hindered. This is in the growth that favours n-type doping most, with chemical potentials, counted from the elements at 0 K, of −4.44 eV for Ba, 0.00 eV for Hg and −0.51 eV for Se, in equilibrium with elemental Hg and solid HgSe from the Materials Project.", "In that growth, with the Fermi level at the conduction-band bottom, the formation energies, in the order in which the acceptors would pin it, are 0.00 eV for the Hg vacancy (2−), 0.30 eV for the Ba vacancy (2−), 0.73 eV for the Se vacancy (2−), 1.19 eV for Hg on Se (2−), 1.21 eV for interstitial Se (2−), 2.54 eV for Se on Ba (4−), 2.58 eV for Hg on Se (4−), 1.32 eV for Se on Ba (2−), 2.10 eV for Hg on Se (3−, spin 1/2), 2.96 eV for Ba on Se (4−), 2.23 eV for Se on Ba (3−, spin 1/2), 3.09 eV for Ba on Se (3−, spin 1/2), 1.24 eV for the Se vacancy (−, spin 1/2), 1.25 eV for the Hg vacancy (−, spin 1/2), 1.42 eV for Hg on Se (−, spin 1/2), 2.86 eV for Ba on Se (2−), 2.08 eV for Se on Ba (−, spin 1/2) and 3.34 eV for Ba on Se (−, spin 1/2). Where a defect costs more at a greater charge, by these energies it never takes that charge with the Fermi level in the gap. Around the Hg vacancy (2−), its 4 nearest Se (at first 2.58 to 3.14 Å away) move by under 0.05 Å on average.", "Se on Hg (4+), Se on Hg (3+), Hg on Se (4+) and Hg on Se (3+) are left out, since each doesn't hold that charge here, and takes electrons from the valence band or from distant atoms. Interstitial Se (−) is left out, since it doesn't hold that charge here, and gives electrons to the conduction band or to distant atoms. Whether a defect holds a charge was tested only in PBEsol or r²SCAN, so a state that is left out might be held with the Fermi level between r²SCAN's band edge and HSE06's. Both limits lie beyond r²SCAN's own band edges, so such a state could pin the Fermi level sooner. A hole or an electron in a wide orbital that is made of a band's own states is taken to move with that band's edge from r²SCAN to HSE06. The formation energies above include that change, which is 0.25 eV for the Hg vacancy (−, spin 1/2), 0.33 eV for Hg on Se (4−) and 0.16 eV for Hg on Se (3−, spin 1/2)."]}, "run_times": {"this_property": ["Our DFT code, r²SCAN single point, 2 runs (16 atoms): 19 s (24 k-points) and 53 s (80 k-points) on 4 vCPUs (AMD EPYC).", "Our DFT code, r²SCAN single point with band energies (16 atoms, 24 k-points, bands at 44 k-points): 22 s on 16 vCPUs (Intel Xeon).", "Our DFT code, r²SCAN single point with band energies, 2 runs (16 atoms, 24 k-points): 22 s (bands at 7 k-points) and 26 s (bands at 8 k-points) on 4 vCPUs (AMD EPYC).", "Our DFT code, HSE06 single point with band energies (16 atoms, 30 k-points, bands at 2 k-points): 3.6 min on 32 vCPUs (Intel Xeon).", "Our DFT code, r²SCAN single point with band energies (16 atoms, 40 k-points, bands at 4 k-points): 28 s on 4 vCPUs (AMD EPYC).", "Our DFT code, r²SCAN DFPT Γ-point phonons, permittivity and Born charges with their ground state (16 atoms, 60 k-points, 180-point k-mesh for the density and further k-points of its own for the field's response): 4.5 min on 16 vCPUs (AMD EPYC).", "pydefect, finite-size charge corrections, 130 runs: 2 to 3 s each on 4 vCPUs, summing to 5.0 min.", "Its runs, timed or not, include those on the perfect crystal, and any on an element, but not those behind its hull of competing phases."]}}